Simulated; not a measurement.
{"formula": "Sr2NbMoO6", "space_group": "P2_1/c", "property": "Bader charges", "method": {"name": "r²SCAN+U (U = 2.7 eV on Mo), with Bader's analysis of the density", "program": "our DFT code", "known_error": "In our tests on over 100 crystals, our DFT code's and VASP's mean charges of an element differed by 0.01 e in the median, and by about 0.3 e at most, in perchlorates, where our DFT code's match a calculation with all the electrons."}, "notes": ["A Bader charge is not an oxidation state: in a salt it's usually smaller, and in an alloy it also counts how the atoms share the space.", "Our own script averages the atoms' charges, and gives any maximum of the density on a bond between two like atoms of a non-metal or metalloid to those atoms.", "The remaining notes are on the crystal's structure and ground state.", "The gap in r²SCAN+U may be too narrow, but a U on Mo or W can also open a gap in a crystal that is really a metal.", "r²SCAN+U can choose the wrong magnetic order, or give one to a crystal that really has none."], "caution": "The crystal's structure or ground state is in some doubt; see the notes after the results.", "values": {"mean_charges_e": {"Sr": 1.63, "Nb": 2.82, "Mo": 2.0, "O": -1.35}, "mean_basin_volumes_Å3": {"Sr": 16.0, "Nb": 8.8, "Mo": 11.8, "O": 13.1}}, "structure": {"cell": {"a": 5.701, "b": 5.706, "c": 9.868, "beta": 125.21}, "sites": [["Sr", "4e", 0.2468, 0.0238, 0.7503], ["Nb", "2a", 0, 0, 0], ["Mo", "2d", 0.5, 0, 0.5], ["O", "4e", 0.1796, 0.2255, 0.469], ["O", "4e", 0.244, 0.7117, 0.4704], ["O", "4e", 0.3009, 0.0109, 0.2428]], "relaxed_in": "r²SCAN+U (U = 2.7 eV on Mo)", "starting_structure": "a calculated one from the Alexandria database"}, "ground_state": {"method": "r²SCAN+U", "program": "our DFT code", "energy_above_hull_meV_per_atom": 0, "magnetic_order": "antiferromagnetic"}, "notes_on_the_results": {"notes": ["The remaining notes are on the crystal's structure and ground state.", "The lowest calculated mixture of competing phases rests on the fitted energy of Mo, with which that metal's compounds are usually off by 0.1 eV for each of its atoms, and seldom by over 0.3. Alloys and other metal-rich compounds of Mo are left out in r²SCAN+U, and one of them might lower the mixture."]}, "run_times": {"this_property": ["Our DFT code, r²SCAN+U single point with Bader charges (20 atoms, 150 k-points, spin-polarised): 55 s on 16 vCPUs (AMD EPYC)."]}}